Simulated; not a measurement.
{"material": "amorphous Si₀.₈Zr₀.₂O₂ on monolayer WS₂", "family": "amorphous insulators on monolayer channels", "design": {"channel": "WS2", "host": "Si", "guest": "Zr", "share": 0.2, "nitrogen": 0}, "what": "one cell of amorphous Si₀.₈Zr₀.₂O₂", "formula": "Zr7O70Si28", "method": "Quenched from the melt with the learned potential PET-MAD, which also gave the vibrations, and relaxed with its cell in r²SCAN (our DFT code). The gap with vibrations is from one snapshot, so its difference from the gap at rest is noisy. A gap is at Γ. It passes over one filled level for every 20 anions, and up to as many empty ones that are spread over fewer than ten atoms. The optical permittivity is from r²SCAN in VASP.", "check_against_measurements": {"summary": "This method failed its check, against 20 barriers for holes by photoemission on MoS₂ and WS₂ of one or more layers. A change of insulator was 1.31 eV off (root mean square), where 0.5 was allowed and predicting no change gives 1.28. The values were 1.0 eV off, and the worst, one each of TiO₂ and ZnO, 2.5 eV. Three changes of channel on silica were 0.95 eV off, against 0.57. Six conduction edges by internal photoemission were from 0.4 eV too low to 1.4 eV too high. These figures are from before hydrogen was tethered to the anions in the melt. The channel's gap, which the barrier for electrons subtracts, is unchecked, as are the density, the permittivity and the bonds.", "properties": {}}, "caveats": ["By our own rule, a cell is partly crystallised if its cations' strongest Bragg peak is over half a perfect crystal's. Glassy ones have 0.15 to 0.4 of it, and some lie between.", "The hybrid's gaps of these glasses can miss those of real films by about 2 eV either way. Silica's is 9.9 eV against a measured 8.9 (Afanas'ev and Stesmans, 2000)."], "quench_ps": 13.8, "partly_crystallised": false, "density_g_cm3": 2.504, "optical_permittivity_zz": 2.303, "gap_ev": {"r2scan": 5.856, "hse06": 6.878, "dielectric_dependent_pbe0": 9.574, "dielectric_dependent_pbe0_with_vibrations": 9.134}, "cations": {"Si": {"anions_around": 4.0, "median_bond_angstrom": 1.626}, "Zr": {"anions_around": 5.571, "median_bond_angstrom": 2.037}}, "largest_force_left_ev_angstrom": 0.03, "structure_from_learned_potential": {"lattice_angstrom": [[11.835, 0.0, 0.0], [0.0, 11.835, 0.0], [0.0, 0.0, 11.835]], "sites_fractional": [["Si", 0.9449, 0.7312, 0.78], ["O", 0.0697, 0.3595, 0.6975], ["O", 0.4324, 0.1735, 0.8451], ["Si", 0.3236, 0.7962, 0.4282], ["O", 0.5185, 0.992, 0.4276], ["O", 0.2901, 0.3026, 0.9824], ["O", 0.0936, 0.7546, 0.5752], ["O", 0.9682, 0.2983, 0.8786], ["O", 0.3457, 0.0048, 0.231], ["O", 0.0484, 0.7883, 0.851], ["O", 0.0986, 0.9635, 0.9757], ["O", 0.3341, 0.7184, 0.5357], ["O", 0.7263, 0.2762, 0.1277], ["O", 0.3459, 0.1399, 0.4255], ["Zr", 0.2343, 0.1224, 0.3033], ["Si", 0.4051, 0.0351, 0.4914], ["Zr", 0.264, 0.9463, 0.0804], ["O", 0.9411, 0.3562, 0.5], ["Si", 0.9196, 0.8302, 0.3197], ["Si", 0.9768, 0.0472, 0.4264], ["O", 0.9083, 0.8159, 0.6762], ["Si", 0.9446, 0.3569, 0.7535], ["Si", 0.0968, 0.6246, 0.6227], ["O", 0.7338, 0.2853, 0.5271], ["O", 0.1693, 0.951, 0.7514], ["O", 0.6384, 0.5092, 0.574], ["O", 0.138, 0.021, 0.1815], ["Si", 0.3572, 0.7073, 0.1089], ["O", 0.4796, 0.3617, 0.523], ["O", 0.104, 0.208, 0.0401], ["O", 0.2651, 0.8504, 0.9233], ["O", 0.0343, 0.8031, 0.2488], ["Si", 0.7518, 0.03, 0.9466], ["Si", 0.7366, 0.7671, 0.932], ["O", 0.4428, 0.7798, 0.3541], ["Zr", 0.4459, 0.7931, 0.8945], ["O", 0.5872, 0.1217, 0.235], ["O", 0.3158, 0.0852, 0.0112], ["O", 0.4023, 0.6255, 0.2094], ["Si", 0.1972, 0.2998, 0.0849], ["Si", 0.1747, 0.2932, 0.6333], ["O", 0.9214, 0.4144, 0.1643], ["Si", 0.9228, 0.1767, 0.8289], ["Si", 0.1396, 0.0838, 0.7417], ["Si", 0.4927, 0.6548, 0.3095], ["Zr", 0.5124, 0.9738, 0.2638], ["O", 0.0688, 0.4084, 0.3279], ["Si", 0.528, 0.0917, 0.9102], ["O", 0.8518, 0.451, 0.7342], ["O", 0.4078, 0.8373, 0.103], ["Zr", 0.7113, 0.3838, 0.6563], ["Si", 0.143, 0.8838, 0.8704], ["Si", 0.3451, 0.651, 0.6529], ["Si", 0.8439, 0.2696, 0.4519], ["O", 0.8143, 0.3086, 0.3256], ["O", 0.8152, 0.7736, 0.257], ["O", 0.7797, 0.8996, 0.9297], ["O", 0.8622, 0.2389, 0.7206], ["O", 0.4289, 0.5475, 0.627], ["O", 0.2189, 0.6013, 0.6785], ["O", 0.8373, 0.704, 0.8601], ["O", 0.9209, 0.186, 0.1749], ["O", 0.2968, 0.3154, 0.687], ["O", 0.6288, 0.8758, 0.198], ["O", 0.2204, 0.7401, 0.1347], ["O", 0.0002, 0.6196, 0.721], ["O", 0.1524, 0.1559, 0.6267], ["O", 0.6179, 0.6665, 0.2557], ["Si", 0.5097, 0.4955, 0.5287], ["O", 0.6589, 0.0831, 0.8607], ["O", 0.7264, 0.0567, 0.0774], ["O", 0.0681, 0.5396, 0.5182], ["O", 0.1371, 0.42, 0.109], ["O", 0.0896, 0.1083, 0.3858], ["O", 0.8848, 0.1403, 0.4613], ["O", 0.2465, 0.2543, 0.2034], ["O", 0.0039, 0.9634, 0.5336], ["O", 0.4851, 0.9634, 0.9126], ["O", 0.6119, 0.7554, 0.8815], ["O", 0.5471, 0.1666, 0.0257], ["O", 0.7316, 0.7234, 0.0627], ["O", 0.1672, 0.3399, 0.5052], ["O", 0.9193, 0.9679, 0.3268], ["Si", 0.3118, 0.1837, 0.9171], ["Si", 0.0601, 0.4141, 0.4632], ["O", 0.219, 0.7459, 0.352], ["O", 0.315, 0.9272, 0.4701], ["O", 0.4902, 0.5621, 0.4086], ["O", 0.8695, 0.1038, 0.9323], ["Si", 0.1377, 0.7149, 0.2443], ["O", 0.0754, 0.5943, 0.2249], ["Si", 0.6972, 0.7596, 0.1906], ["Si", 0.0471, 0.4609, 0.204], ["Zr", 0.016, 0.0827, 0.0851], ["Si", 0.9805, 0.8312, 0.5599], ["O", 0.2113, 0.1559, 0.8316], ["O", 0.3888, 0.6595, 0.9876], ["O", 0.918, 0.7816, 0.4479], ["O", 0.5848, 0.3087, 0.7299], ["Si", 0.6469, 0.1624, 0.1209], ["O", 0.0089, 0.0866, 0.7786], ["O", 0.4344, 0.0865, 0.614], ["Zr", 0.4487, 0.2543, 0.6491], ["Si", 0.847, 0.2991, 0.1944], ["O", 0.3922, 0.7337, 0.7491]]}, "structure_after_r2scan": {"lattice_angstrom": [[11.732, -0.451, 0.166], [-0.451, 11.76, -0.433], [0.166, -0.433, 12.267]], "sites_fractional": [["Si", 0.9381, 0.7279, 0.769], ["O", 0.0515, 0.3663, 0.6981], ["O", 0.4636, 0.1754, 0.8678], ["Si", 0.3227, 0.7956, 0.4244], ["O", 0.5087, 0.9999, 0.4202], ["O", 0.3288, 0.3115, 0.0087], ["O", 0.0867, 0.7577, 0.5702], ["O", 0.9449, 0.327, 0.8845], ["O", 0.3447, 0.0127, 0.2294], ["O", 0.0487, 0.7888, 0.8325], ["O", 0.1005, 0.9461, 0.985], ["O", 0.3441, 0.7414, 0.5354], ["O", 0.7415, 0.2606, 0.1359], ["O", 0.3456, 0.1507, 0.4335], ["Zr", 0.2369, 0.1276, 0.3038], ["Si", 0.3951, 0.0388, 0.4847], ["Zr", 0.2668, 0.9509, 0.0791], ["O", 0.9249, 0.3698, 0.4947], ["Si", 0.9148, 0.8204, 0.3292], ["Si", 0.977, 0.0403, 0.4393], ["O", 0.9002, 0.8074, 0.6735], ["Si", 0.9238, 0.3444, 0.7523], ["Si", 0.0949, 0.6314, 0.6159], ["O", 0.7237, 0.2705, 0.5222], ["O", 0.1747, 0.9705, 0.7732], ["O", 0.6308, 0.5179, 0.5359], ["O", 0.1431, 0.0373, 0.1711], ["Si", 0.3482, 0.7095, 0.107], ["O", 0.4601, 0.3704, 0.4777], ["O", 0.1226, 0.2306, 0.0438], ["O", 0.2658, 0.8464, 0.9196], ["O", 0.0389, 0.804, 0.269], ["Si", 0.7565, 0.0255, 0.9526], ["Si", 0.7386, 0.7657, 0.9305], ["O", 0.4407, 0.7821, 0.3443], ["Zr", 0.4439, 0.7865, 0.892], ["O", 0.5918, 0.1121, 0.2427], ["O", 0.3104, 0.0884, 0.0054], ["O", 0.39, 0.626, 0.1953], ["Si", 0.226, 0.311, 0.1019], ["Si", 0.1502, 0.2943, 0.6345], ["O", 0.9405, 0.3907, 0.176], ["Si", 0.9329, 0.1889, 0.8548], ["Si", 0.1578, 0.1054, 0.7718], ["Si", 0.4838, 0.6558, 0.2903], ["Zr", 0.5084, 0.962, 0.2615], ["O", 0.082, 0.4015, 0.3335], ["Si", 0.5383, 0.0864, 0.9238], ["O", 0.8247, 0.4195, 0.7219], ["O", 0.408, 0.8415, 0.1108], ["Zr", 0.6871, 0.3984, 0.6235], ["Si", 0.1476, 0.8833, 0.8712], ["Si", 0.3487, 0.6641, 0.6384], ["Si", 0.8411, 0.258, 0.4539], ["O", 0.8222, 0.2731, 0.3277], ["O", 0.8162, 0.7594, 0.254], ["O", 0.7913, 0.8988, 0.9221], ["O", 0.8853, 0.2022, 0.7337], ["O", 0.4198, 0.5577, 0.5953], ["O", 0.2169, 0.6249, 0.6711], ["O", 0.8317, 0.6983, 0.8521], ["O", 0.9304, 0.1622, 0.1723], ["O", 0.2801, 0.3344, 0.6621], ["O", 0.6375, 0.8731, 0.2096], ["O", 0.2137, 0.741, 0.1426], ["O", 0.9891, 0.6155, 0.7046], ["O", 0.1322, 0.1577, 0.6574], ["O", 0.609, 0.661, 0.2326], ["Si", 0.499, 0.5048, 0.4958], ["O", 0.6684, 0.0759, 0.8732], ["O", 0.7191, 0.0385, 0.0789], ["O", 0.0835, 0.5362, 0.5148], ["O", 0.17, 0.4313, 0.1341], ["O", 0.0969, 0.0908, 0.3914], ["O", 0.8977, 0.1425, 0.4774], ["O", 0.2603, 0.2595, 0.2138], ["O", 0.9964, 0.9603, 0.5408], ["O", 0.4833, 0.9572, 0.922], ["O", 0.6095, 0.7498, 0.8906], ["O", 0.552, 0.1544, 0.0445], ["O", 0.7391, 0.733, 0.0575], ["O", 0.1359, 0.3151, 0.5065], ["O", 0.9068, 0.957, 0.3475], ["Si", 0.3416, 0.1951, 0.9298], ["Si", 0.0563, 0.4081, 0.4629], ["O", 0.2187, 0.7294, 0.3557], ["O", 0.3016, 0.929, 0.4541], ["O", 0.478, 0.5694, 0.3852], ["O", 0.8716, 0.1136, 0.9489], ["Si", 0.1341, 0.713, 0.2524], ["O", 0.0647, 0.5899, 0.2374], ["Si", 0.7008, 0.7583, 0.1851], ["Si", 0.0624, 0.4527, 0.2174], ["Zr", 0.035, 0.0914, 0.0652], ["Si", 0.9717, 0.8258, 0.559], ["O", 0.2573, 0.1875, 0.828], ["O", 0.3719, 0.6621, 0.9843], ["O", 0.9082, 0.7686, 0.4493], ["O", 0.5475, 0.3306, 0.6842], ["Si", 0.6517, 0.148, 0.1313], ["O", 0.0477, 0.1217, 0.8541], ["O", 0.4145, 0.0924, 0.6074], ["Zr", 0.4165, 0.2662, 0.5961], ["Si", 0.8613, 0.2741, 0.2016], ["O", 0.4075, 0.7356, 0.7406]]}, "run_times": ["r²SCAN and HSE06 on the channel in our DFT code, 2 runs (3 to 12 atoms): 22 to 28 s each on 16 vCPUs (AMD EPYC, Intel Xeon).", "melt, quench and vibrations of the glass with PET-MAD, 6 runs (105 atoms): 2,096 to 2,919 s each on 4 vCPUs (AMD EPYC).", "r²SCAN relaxation of the glass in our DFT code, 6 runs (105 atoms): 147 to 298 s each on 16 vCPUs (AMD EPYC, Intel Xeon).", "levels of the glass in our DFT code, once with HSE06 and twice with dielectric-dependent PBE0, 6 runs (105 atoms): 172 to 448 s each on 16 vCPUs (AMD EPYC, Intel Xeon).", "melt and quench of the film with PET-MAD, 16 runs (132 atoms): 1,744 to 2,681 s each on 4 vCPUs (AMD EPYC).", "relaxation of the sheet on the film with PET-MAD and D3, 16 runs (168 atoms): 298 to 774 s each on 4 vCPUs (AMD EPYC, Intel Xeon).", "r²SCAN+rVV10 relaxation of the stack in our DFT code, 16 runs (168 atoms): 59 to 331 s each on 16 vCPUs (AMD EPYC, Intel Xeon)."]}